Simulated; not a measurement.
{"formula": "TiSn4O10", "space_group": "P-1", "property": "band gap under pressure", "method": {"name": "r²SCAN, from cells of slightly less and more volume with the shape and atoms relaxed, at 0 K", "program": "dft", "known_error": "In our tests of r²SCAN on nine mostly stiff crystals without moments, the gap's dE/d ln V was on average 1.0 eV from the measured one and its dE/dP 7 meV per GPa, though a soft crystal's error per GPa can be many times that."}, "notes": ["The slopes leave out spin–orbit coupling, which can change them.", "The remaining notes are on the crystal's structure and ground state.", "The gap in r²SCAN is typically 20 to 30% too narrow, by our tests."], "caution": "Some of these results are doubtful; see the notes after them.", "structure": {"cell": {"a": 4.732, "b": 5.679, "c": 13.373, "alpha": 78.88, "beta": 89.95, "gamma": 89.94}, "sites": [["Ti", "2i", 0, 0.3982, 0.8014], ["Sn", "1a", 0, 0, 0], ["Sn", "1e", 0.5, 0.5, 0], ["Sn", "2i", 0, 0.7963, 0.6016], ["Sn", "2i", 0.4977, 0.3003, 0.6025], ["Sn", "2i", 0.4998, 0.1015, 0.1995], ["O", "2i", 0.1895, 0.3236, 0.9343], ["O", "2i", 0.1914, 0.5253, 0.3325], ["O", "2i", 0.1911, 0.7026, 0.7435], ["O", "2i", 0.1907, 0.9063, 0.142], ["O", "2i", 0.1909, 0.1184, 0.5399], ["O", "2i", 0.2937, 0.2161, 0.7413], ["O", "2i", 0.2939, 0.4177, 0.1385], ["O", "2i", 0.3067, 0.6175, 0.5387], ["O", "2i", 0.3121, 0.0229, 0.3395], ["O", "2i", 0.3115, 0.8219, 0.9409]], "relaxed_in": "r²SCAN", "starting_structure": "a calculated one from the Materials Project"}, "values": {"gap_slope_with_pressure_meV_per_GPa": null, "gap_slope_with_log_volume_eV": null, "least_direct_gap_slope_with_log_volume_eV": -9.29, "hydrostatic_bulk_modulus_GPa": 208}, "ground_state": {"method": "r²SCAN", "program": "dft", "energy_above_hull_meV_per_atom": 21, "band_gap_eV": 2.61, "band_gap_with_spin_orbit_eV": 2.61, "magnetic_order": "none"}, "notes_on_the_results": {"notes": ["With 2% less and more volume (steps of 0.02 in ln V), and the shape and atoms relaxed, the pressure changes by +4.38 and −3.95 GPa, which is a bulk modulus of 208 GPa. Each 1% of volume changes a by 0.39%, b by 0.35% and c by 0.30%, and the angles too.", "The r²SCAN gap changes by +89 meV when squeezed and by −170 meV when stretched. Those make no single slope, as the bottom of the conduction bands moves to another k-point when stretched. The squeezed side alone gives a dE/d ln V of −4.44 eV and the stretched side −8.52, and neither counts as a result.", "The least direct gap changes by +183 meV when squeezed and by −189 meV when stretched, so its dE/d ln V is −9.29 eV and its dE/dP is 44.6 meV per GPa."]}, "run_times": {"this_property": ["r²SCAN relaxation in a fixed cell, 9 runs (30 atoms, 112 k-points): from 32 s to 64 s (both of those: 5 steps) on 16 vCPUs (AMD EPYC), summing to 7.3 min.", "r²SCAN single point with band energies, 3 runs (30 atoms, 32 k-points): from 17 s to 20 s (both of those: bands at 74 k-points) on 16 vCPUs (AMD EPYC), summing to 57 s.", "Together these used 2.2 vCPU-hours."]}}